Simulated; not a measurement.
{"formula": "La3HfSb5", "space_group": "P6_3/mcm", "property": "plasma frequency and Fermi velocity", "method": {"name": "r²SCAN+rVV10", "program": "The DFT code and BoltzTraP2 26.3.1", "known_error": "In our tests on 28 metals, its plasma frequencies missed the measured ones by 13% in the median and were mostly too high, most of all in the magnets Fe and FeSn, at 1.7 and 2.6 times the measured."}, "notes": ["BoltzTraP2 interpolated the bands from 112 irreducible k-points. The sums over the Fermi surface are at 300 K, without spin–orbit coupling. The plasma frequency is Drude's, unscreened. All electrons are taken to have one mean free path λ, which isn't calculated. Correlations that make electrons heavier are left out."], "structure": {"cell": {"a": 9.622, "c": 6.354}, "sites": [["La", "6g", 0.3825, 0, 0.25], ["Hf", "2b", 0, 0, 0], ["Sb", "4d", "1/3", "2/3", 0], ["Sb", "6g", 0.7437, 0, 0.25]], "relaxed_in": "r²SCAN+rVV10", "starting_structure": "a calculated one from the Materials Project"}, "values": {"plasma_frequency_eV": 3.0, "rms_fermi_velocity_1e5_m_per_s": 5.76, "resistivity_times_mean_free_path_1e-16_ohm_m2": 39.9, "lowest_plasma_frequency_eV": 1.6, "highest_plasma_frequency_eV": 4.67, "resistivity_times_mean_free_path_along_best_axis_1e-16_ohm_m2": 20.0, "resistivity_times_mean_free_path_along_worst_axis_1e-16_ohm_m2": 79.6}, "ground_state": {"method": "r²SCAN+rVV10", "program": "dft", "energy_above_hull_meV_per_atom": 0, "magnetic_order": "none"}, "notes_on_the_results": {"notes": ["The plasma frequency is 1.60 eV in the ab plane and 4.67 along c, with a root mean square of 3.00.", "The resistivity times λ is 79.6 × 10⁻¹⁶ Ω m² in the ab plane and 20.0 along c, with a harmonic mean of 39.9."]}, "run_times": {"this_property": ["r²SCAN+rVV10 single point with band energies, 5 runs (18 atoms, 96 k-points): from 13 s (bands at 25 k-points) to 62 s (bands at 320 k-points) on 16 vCPUs (AMD EPYC), summing to 3.0 min.", "BoltzTraP2, band interpolation and Boltzmann transport, 3 runs (18 atoms, 5 bands): from 3 s (25 irreducible k-points) to 5 s (112 irreducible k-points) on 4 vCPUs (AMD EPYC), summing to 11 s.", "Together these used 49 vCPU-minutes."]}}